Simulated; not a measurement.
{"formula": "Y4GaSe2S", "space_group": "P2/m", "property": "plasma frequency and Fermi velocity", "method": {"name": "r²SCAN", "program": "The DFT code and BoltzTraP2 26.3.1", "known_error": "In our tests on 28 metals, its plasma frequencies missed the measured ones by 13% in the median and were mostly too high, most of all in the magnets Fe and FeSn, at 1.7 and 2.6 times the measured."}, "notes": ["BoltzTraP2 interpolated the bands from 793 irreducible k-points. The sums over the Fermi surface are at 300 K, without spin–orbit coupling. The plasma frequency is Drude's, unscreened. All electrons are taken to have one mean free path λ, which isn't calculated. Correlations that make electrons heavier are left out."], "structure": {"cell": {"a": 7.052, "b": 4.022, "c": 7.124, "beta": 109.03}, "sites": [["Y", "2m", 0.2512, 0, 0.7658], ["Y", "2n", 0.2452, 0.5, 0.2392], ["Ga", "1a", 0, 0, 0], ["Se", "1f", 0, 0.5, 0.5], ["Se", "1g", 0.5, 0, 0.5], ["S", "1e", 0.5, 0.5, 0]], "relaxed_in": "r²SCAN", "starting_structure": "a calculated one from the Alexandria database"}, "values": {"plasma_frequency_eV": 3.64, "rms_fermi_velocity_1e5_m_per_s": 5.77, "resistivity_times_mean_free_path_1e-16_ohm_m2": 22.9, "lowest_plasma_frequency_eV": 3.32, "highest_plasma_frequency_eV": 3.9, "resistivity_times_mean_free_path_along_best_axis_1e-16_ohm_m2": 20.8, "resistivity_times_mean_free_path_along_worst_axis_1e-16_ohm_m2": 25.5}, "ground_state": {"method": "r²SCAN", "program": "dft", "energy_above_hull_meV_per_atom": 22, "magnetic_order": "none"}, "notes_on_the_results": {"notes": ["The plasma frequency is 3.90 eV at 6° from [10−1], 3.68 along b and 3.32 at 5° from [101], with a root mean square of 3.64. On their own k-mesh, these sums have 0.36 states per eV and atom at the Fermi level.", "The resistivity times λ is 20.8 × 10⁻¹⁶ Ω m² along b, 22.8 at 9° from [10−1] and 25.5 at 8° from [101], with a harmonic mean of 22.9."]}, "run_times": {"this_property": ["r²SCAN single point with band energies, 5 runs (8 atoms, 240 k-points): from 10 s (bands at 113 k-points) to 19 s (bands at 793 k-points) on 16 vCPUs (AMD EPYC), summing to 71 s.", "BoltzTraP2, band interpolation and Boltzmann transport, 3 runs (8 atoms, 3 bands): from 3 s (113 irreducible k-points) to 6 s (793 irreducible k-points) on 4 vCPUs (AMD EPYC), summing to 12 s.", "Together these used 20 vCPU-minutes."]}}